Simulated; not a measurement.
{"material": "ZnO with Ca on 41.7% of the cation sites, stress-free", "series": ["ZnO with 20 X on cation sites, in a cell of 48 formula units, stress-free: the element X changes", "ZnO with n Ca on cation sites, in a cell of 48 formula units, stress-free: the number n changes"], "method": "Plane-wave PAW DFT in our DFT code, with static nuclei, in a neutral periodic cell of 48 formula units, Zn28Ca20O48. Structures were searched with the learned potential PET-MAD, which also proposed the steps, and relaxed on r²SCAN+rVV10's forces at the k-point (¼, ¼, ¼). Values in r²SCAN, PBEsol and LDA are each relaxed again in that functional, on its own lattice, and HSE06's are single points on the r²SCAN+rVV10 structures. Energies, gaps and charges are taken on four k-points that include Γ, after a search for lower electronic states, which also tries spin in the main method, and in the others if the gap is narrow. A gap is between the last filled and the first empty level there, a defect's included. The smooth cutoff is centred at 570 eV, or 510 eV in HSE06. The cell's size and c/a are free, and it keeps its hexagonal or cubic shape. The cations are in one fixed quasi-random arrangement. Coordinations are Hoppe's effective ones, with their weighted bond lengths. The layered structure is the wurtzite's own cell, relaxed with each column's mean buckling held at zero, so it needn't be a minimum. Rock salt and zinc blende have a quasi-random arrangement of their own. Two cells' levels are lined up by the mean electrostatic potential at their O atoms. There is no vibrational, surface or interface energy.", "known_errors": ["The checks against measurements give mean differences, for r²SCAN+rVV10 unless another method is named. Our marks were set beforehand. A value's is in brackets, and changes between compositions or stresses have to be within 50% of their size, with 80% going the right way.", "The lattice constant a, against AlScN and GaScN films: 0.8% off on 13 values (mark 1%); the changes are 31% off; 9 of 9 go the right way. This met our marks.", "The ratio c/a, against AlScN, AlBN, GaScN and ZnMgO films: 0.9% off on 20 values (mark 1.5%); the changes are 33% off; 12 of 12 go the right way. This met our marks.", "The HSE06 gap, against AlScN, AlBN, AlYN and ZnMgO films: 12% off on 13 values (mark 10%); the changes are 39% off; 7 of 8 go the right way. This missed our marks.", "The dopant's share past which rock salt is lower than wurtzite, against where it first appears in films: 33% off on 4 values (mark 25%). This missed our marks. It's 49% against 35 to 40% in AlScN, 37% against 58% in ZnMgO, and 19% against 30% in AlCrN.", "Other dopants weren't checked, nor the effects of vacancies or strain.", "VASP's r²SCAN+rVV10 differs by 1% on 7 energies (of 339 meV per formula unit on average).", "In undoped crystals, on 33 energies (of 350 meV per formula unit on average), the differences from the RPA are 3% for r²SCAN+rVV10, 5% for r²SCAN, 9% for PBEsol, 6% for LDA and 4% for HSE06.", "A doped cell's stress-free phases are searched twice, the second time harder. So a lower form may remain.", "Another quasi-random arrangement of the dopants changed 36 energies between phases by 5% on average, and 27 meV per formula unit at most."], "energy_over_the_wurtzite_phase_meV_per_formula_unit": {"layered hexagonal (held flat)": {"r²SCAN+rVV10": 26.5, "r²SCAN": 33.0, "PBEsol": 32.5, "LDA": 27.5, "HSE06": 40.2, "methods_agree_on_the_sign": "yes"}, "rock salt": {"r²SCAN+rVV10": -43.5, "r²SCAN": 2.1, "PBEsol": 13.2, "LDA": -15.6, "HSE06": 54.8, "methods_agree_on_the_sign": "no"}, "zinc blende": {"r²SCAN+rVV10": 51.0, "r²SCAN": 48.4, "PBEsol": 41.6, "LDA": 43.7, "HSE06": 47.4, "methods_agree_on_the_sign": "yes"}}, "lowest_of_these": {"r²SCAN+rVV10": "rock salt", "r²SCAN": "wurtzite", "PBEsol": "wurtzite", "LDA": "rock salt", "HSE06": "wurtzite"}, "changes": {"from": "ZnO, stress-free", "the layered hexagonal (held flat) phase's energy over the wurtzite phase's, in meV per formula unit": {"r²SCAN+rVV10": -81.1, "r²SCAN": -85.8, "PBEsol": -89.2, "LDA": -96.9, "HSE06": -91.0, "methods_agree_on_the_sign": "yes"}, "the rock salt phase's energy over the wurtzite phase's, in meV per formula unit": {"r²SCAN+rVV10": -195.2, "r²SCAN": -203.8, "PBEsol": -211.0, "LDA": -232.3, "HSE06": -208.6, "methods_agree_on_the_sign": "yes"}, "the zinc blende phase's energy over the wurtzite phase's, in meV per formula unit": {"r²SCAN+rVV10": 33.6, "r²SCAN": 30.4, "PBEsol": 27.6, "LDA": 30.5, "HSE06": 24.5, "methods_agree_on_the_sign": "yes"}, "the wurtzite phase's gap, in eV": {"r²SCAN+rVV10": 1.02, "r²SCAN": 1.01, "PBEsol": 1.07, "LDA": 1.06, "HSE06": 0.87, "methods_agree_on_the_sign": "yes"}, "the wurtzite phase's last filled and first empty levels, in eV": {"HSE06": [-0.9, -0.03]}}, "phases": {"wurtzite": {"search": "PET-MAD relaxed 51 starts, of which 51 kept this phase, and r²SCAN+rVV10 refined 3.", "r²SCAN+rVV10": {"a_A": 3.512, "c_A": 5.069, "c_over_a": 1.443, "mean_u": 0.4182, "least_and_most_buckling_of_a_column_A": [0.13, 0.59], "volume_per_cation_site_A3": 27.07, "by_element": {"Zn": {"coordination": 3.9, "bond_A": 1.992, "bader_charge_e": 1.26}, "Ca": {"coordination": 4.2, "bond_A": 2.234, "bader_charge_e": 1.53}, "O": {"coordination": 3.7, "bond_A": 2.06, "bader_charge_e": -1.37}}}, "r²SCAN": {"a_A": 3.509, "c_A": 5.141}, "PBEsol": {"a_A": 3.48, "c_A": 5.191}, "LDA": {"a_A": 3.456, "c_A": 5.045}, "gap_eV": {"r²SCAN+rVV10": 2.23, "r²SCAN": 2.27, "PBEsol": 1.79, "LDA": 1.87, "HSE06": 3.44}}, "layered hexagonal (held flat)": {"r²SCAN+rVV10": {"a_A": 3.637, "c_A": 4.61, "c_over_a": 1.267, "mean_u": 0.5, "least_and_most_buckling_of_a_column_A": [0.0, 0.0], "volume_per_cation_site_A3": 26.41, "by_element": {"Zn": {"coordination": 4.1, "bond_A": 2.036, "bader_charge_e": 1.27}, "Ca": {"coordination": 4.8, "bond_A": 2.255, "bader_charge_e": 1.52}, "O": {"coordination": 4.1, "bond_A": 2.11, "bader_charge_e": -1.37}}}, "r²SCAN": {"a_A": 3.647, "c_A": 4.636}, "PBEsol": {"a_A": 3.636, "c_A": 4.618}, "LDA": {"a_A": 3.593, "c_A": 4.545}, "gap_eV": {"r²SCAN+rVV10": 2.14, "r²SCAN": 2.19, "PBEsol": 1.69, "LDA": 1.77, "HSE06": 3.31}, "last_filled_and_first_empty_levels'_shifts_from_the_wurtzite_phase_eV": {"HSE06": [0.2, 0.07]}}, "rock salt": {"search": "PET-MAD relaxed 51 starts, of which 51 kept this phase, and r²SCAN+rVV10 refined 6.", "r²SCAN+rVV10": {"a_A": 4.499, "volume_per_cation_site_A3": 22.76, "by_element": {"Zn": {"coordination": 5.2, "bond_A": 2.134, "bader_charge_e": 1.28}, "Ca": {"coordination": 5.9, "bond_A": 2.313, "bader_charge_e": 1.52}, "O": {"coordination": 5.2, "bond_A": 2.196, "bader_charge_e": -1.38}}}, "r²SCAN": {"a_A": 4.518}, "PBEsol": {"a_A": 4.504}, "LDA": {"a_A": 4.444}, "gap_eV": {"r²SCAN+rVV10": 2.53, "r²SCAN": 2.52, "PBEsol": 1.92, "LDA": 2.11, "HSE06": 3.64}, "last_filled_and_first_empty_levels'_shifts_from_the_wurtzite_phase_eV": {"HSE06": [0.19, 0.4]}}, "zinc blende": {"search": "PET-MAD relaxed 51 starts, of which 51 kept this phase, and r²SCAN+rVV10 refined 2.", "r²SCAN+rVV10": {"a_A": 4.785, "volume_per_cation_site_A3": 27.38, "by_element": {"Zn": {"coordination": 4.0, "bond_A": 1.985, "bader_charge_e": 1.25}, "Ca": {"coordination": 4.0, "bond_A": 2.218, "bader_charge_e": 1.52}, "O": {"coordination": 3.7, "bond_A": 2.049, "bader_charge_e": -1.36}}}, "r²SCAN": {"a_A": 4.801}, "PBEsol": {"a_A": 4.787}, "LDA": {"a_A": 4.725}, "gap_eV": {"r²SCAN+rVV10": 2.25, "r²SCAN": 2.29, "PBEsol": 1.81, "LDA": 1.89, "HSE06": 3.49}, "last_filled_and_first_empty_levels'_shifts_from_the_wurtzite_phase_eV": {"HSE06": [-0.05, 0.0]}}}, "r²SCAN+rVV10_structure_of_the_wurtzite_phase": {"cell_A": [[10.536, 0.0, 0.0], [0.0, 12.166, 0.0], [0.0, 0.0, 10.137]], "fractional_positions": {"Zn": "0.0010 0.0077 0.9941; 0.1702 0.2363 0.9978; 0.9890 0.0092 0.5089; 0.1438 0.2545 0.5093; 0.9929 0.1686 0.7611; 0.1603 0.4091 0.7613; 0.9903 0.6660 0.2629; 0.1568 0.9241 0.2606; 0.9902 0.4921 0.5209; 0.9953 0.6679 0.7415; 0.1597 0.9245 0.7493; 0.3373 0.1749 0.2728; 0.5022 0.4084 0.2713; 0.5177 0.2456 0.5107; 0.4979 0.7530 0.0078; 0.5193 0.9250 0.2589; 0.5039 0.9116 0.7517; 0.8346 0.2518 0.9988; 0.6825 0.0023 0.5194; 0.8349 0.2475 0.5186; 0.6778 0.1639 0.7572; 0.8295 0.4126 0.7487; 0.6600 0.4934 0.0001; 0.8410 0.9068 0.2622; 0.6839 0.5029 0.5085; 0.8297 0.7427 0.5120; 0.6687 0.6679 0.7624; 0.8469 0.9184 0.7386", "Ca": "0.0039 0.1525 0.2427; 0.1575 0.4064 0.2301; 0.9888 0.4934 0.9727; 0.1471 0.7683 0.0095; 0.1428 0.7602 0.4867; 0.3363 0.0023 0.0123; 0.5023 0.2562 0.9958; 0.3383 0.0044 0.4799; 0.3255 0.1631 0.7260; 0.5134 0.4197 0.7227; 0.3370 0.5004 0.9922; 0.3314 0.6729 0.2450; 0.3210 0.4885 0.4887; 0.5203 0.7549 0.4907; 0.3270 0.6803 0.7414; 0.6809 0.9923 0.9789; 0.6719 0.1591 0.2526; 0.8307 0.4203 0.2596; 0.8337 0.7530 0.9789; 0.6730 0.6635 0.2262", "O": "0.9969 0.9780 0.1899; 0.1846 0.2286 0.1956; 0.9898 0.1678 0.4632; 0.1335 0.4070 0.4513; 0.0007 0.0110 0.7025; 0.1407 0.2565 0.7039; 0.9989 0.1697 0.9612; 0.1656 0.3959 0.9663; 0.9951 0.5194 0.1921; 0.1480 0.7610 0.2392; 0.9764 0.6482 0.4635; 0.1441 0.9407 0.4505; 0.9978 0.4964 0.7213; 0.1420 0.7655 0.7092; 0.0021 0.6648 0.9321; 0.1579 0.9384 0.9426; 0.3395 0.0027 0.2405; 0.4916 0.2511 0.2222; 0.3317 0.1929 0.4761; 0.5230 0.4103 0.4766; 0.3364 0.9766 0.7032; 0.5198 0.2368 0.7084; 0.3269 0.1710 0.9419; 0.5101 0.4254 0.9366; 0.3441 0.4900 0.2348; 0.5037 0.7700 0.2149; 0.3307 0.6725 0.4770; 0.5303 0.9337 0.4531; 0.3133 0.4942 0.7206; 0.5215 0.7529 0.7100; 0.3329 0.6824 0.9829; 0.5017 0.9029 0.9470; 0.6837 0.9819 0.2015; 0.8402 0.2522 0.1931; 0.6777 0.1633 0.4735; 0.8326 0.4072 0.4804; 0.6740 0.9981 0.7191; 0.8341 0.2496 0.7150; 0.6811 0.1694 0.9570; 0.8084 0.4064 0.9462; 0.6460 0.4847 0.1965; 0.8510 0.7560 0.2001; 0.6884 0.6533 0.4463; 0.8372 0.9105 0.4659; 0.6925 0.5168 0.7032; 0.8294 0.7526 0.7118; 0.6505 0.6584 0.9685; 0.8626 0.9229 0.9296"}}, "run_times": ["one phase's search with PET-MAD, and its r²SCAN+rVV10 relaxations in our DFT code, 6 runs (96 atoms): 101 to 395 s each on 8 vCPUs (AMD EPYC, AMD EPYC 9755, Intel Xeon).", "one route's r²SCAN+rVV10 relaxations and elastic bands in our DFT code, with starts and steps from PET-MAD (96 atoms): 793 s on 8 vCPUs (AMD EPYC 9755).", "r²SCAN+rVV10 single points in our DFT code, with a search for lower electronic states and Bader charges (96 atoms): 711 s on 8 vCPUs (AMD EPYC 9755).", "the phases, bands and saddle relaxed again in r²SCAN, in our DFT code, with steps from PET-MAD (96 atoms): 749 s on 8 vCPUs (AMD EPYC 9755).", "r²SCAN single points in our DFT code, with a search for lower electronic states (96 atoms): 209 s on 8 vCPUs (AMD EPYC 9755).", "the phases, bands and saddle relaxed again in PBEsol, in our DFT code, with steps from PET-MAD (96 atoms): 804 s on 8 vCPUs (AMD EPYC 9755).", "PBEsol single points in our DFT code, with a search for lower electronic states (96 atoms): 142 s on 8 vCPUs (AMD EPYC 9755).", "the phases, bands and saddle relaxed again in LDA, in our DFT code, with steps from PET-MAD (96 atoms): 624 s on 8 vCPUs (AMD EPYC 9755).", "LDA single points in our DFT code, with a search for lower electronic states (96 atoms): 140 s on 8 vCPUs (AMD EPYC 9755).", "HSE06 single points in our DFT code, with a search for lower electronic states (96 atoms): 41 s on one H100."]}